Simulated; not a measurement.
{"formula": "BN", "space_group": "R3m", "property": "relaxed structure and formation energy", "method": {"name": "r²SCAN+rVV10", "program": "dft", "known_error": "On layered crystals in our tests, it missed measured formation enthalpies by 0.08 eV per atom and volumes by 1.9% on average. Its competing phases and elements may have used any of our builds. Put on one zero, their energies agreed within 0.13 meV per atom in nine of ten, but about one magnetic run in fifty ended in another state."}, "notes": ["A learned potential took the relaxation's first steps, and DFT finished it. No distortion of lower symmetry was looked for, except any that an order of spins or orbitals brings, so the crystal may be unstable against one.", "The hull is built from a list of measured and predicted phases of these elements, in the same method. Most of those were relaxed by a learned potential and then loosely by DFT, which in a few left the potential's cell as it was.", "The formation energy is relative to α-rhombohedral B and N₂ molecules.", "The gap in r²SCAN+rVV10 is typically 20 to 30% too narrow, by our tests."], "structure": {"cell": {"a": 2.5, "c": 9.759}, "sites": [["B", "3a", 0, 0, 0], ["N", "3a", 0, 0, 0.333]], "relaxed_in": "r²SCAN+rVV10", "before_relaxation": {"source": "a calculated one from the Materials Project", "space_group": "R3m", "cell": {"a": 2.502, "c": 10.119}, "sites": [["B", "3a", 0, 0, 0], ["N", "3a", 0, 0, 0.3331]]}}, "values": {"formation_energy_eV_per_atom": -1.41, "energy_above_hull_meV_per_atom": 0, "cohesive_energy_eV_per_atom": 6.96, "band_gap_eV": 4.61, "gap_is_direct": false, "least_direct_gap_eV": 5.32, "density_g_per_cm3": 2.34, "volume_Å3_per_atom": 8.81, "magnetic_order": "none", "dimensions_of_bonding": 2, "is_polar": true, "nearest_neighbours_Å": {"B–N": 1.44}, "neighbours": {"B": "3 N at 1.44 Å", "N": "3 B at 1.44 Å"}, "lowest_mixture_of_other_formulas": [{"formula": "B13N2", "space_group": "R-3m", "share_of_atoms": 0.577, "formation_energy_eV_per_atom": -0.243, "structure_is_from": "the Materials Project"}, {"formula": "N2", "space_group": "P4_2/mnm", "share_of_atoms": 0.423, "formation_energy_eV_per_atom": -0.047, "structure_is_from": "the Materials Project"}], "energy_above_that_mixture_meV_per_atom": -1250}, "measured": ["Measured on BN (phase not stated): cohesive energy 6.68 eV per atom (heats of formation).", "Measured on BN (phase not stated): cohesive energy 1299 kJ/mol (heats of formation).", "Measured on BN (phase not stated): cohesive energy 6.669 eV per atom (atomization enthalpy at 298 K).", "Measured: density 2.25 g/cm³ (rhombohedral).", "Measured: formation enthalpy -247.6 kJ/mol, or -1.283 eV/atom (r-BN (rhombohedral), 298 K, derived from measured w-BN to r-BN transformation enthalpy, transformation enthalpy calorimetry).", "Measured: optical gap 5.95 eV (3-layer polytype, 8 K, micro-photoluminescence).", "Measured on BN (hexagonal (layered), P63/mmc): smallest direct gap 6.42 eV (film, 300 K, photocurrent excitation spectroscopy).", "Measured on BN (hexagonal (h-BN), P63/mmc): smallest direct gap 6.4 eV (film, 300 K, photocurrent spectroscopy).", "Measured on BN (F-43m): volume 5.91 Å³/atom (diffraction)."], "notes_on_the_results": {"notes": ["Through its 3 N, B shares corners with 6 B (B–N–B 120°).", "The strongest bonds, judged by their lengths, form layers, and the shortest contact between those is B–N at 3.25 Å.", "Another structure of this formula, a measured one (COD 9008997) in space group P6_3/mmc, lies 1 meV per atom above the crystal, which counts as a tie, and has nearly the same volume.", "No moments survive from a start with parallel spins.", "The band gap is indirect, from a point near k = (0.31, 0.31, 0) to the zone-boundary point k = (0, 0.5, 1). The least direct gap lies at a point near k = (0.33, 0.33, 0). Here k is in the reciprocal axes of the conventional cell."]}, "run_times": {"relaxation_and_ground_state": ["The learned potential PET-MAD, first guess at the structure, which DFT may not use (2 atoms): 12 s on 4 vCPUs (AMD EPYC).", "r²SCAN+rVV10 single point (2 atoms, 500 k-points, spin-polarised): 5 s on 4 vCPUs (AMD EPYC).", "r²SCAN+rVV10 relaxation, 3 runs (2 atoms): from 5 s (675 k-points, 2 steps) to 9 s (500 k-points, 11 steps) on 4 vCPUs (AMD EPYC), summing to 21 s.", "r²SCAN+rVV10 single point with band energies, 3 runs (2 atoms, 675 k-points): from 5 s (bands at 31 k-points) to 6 s (bands at 366 k-points) on 4 vCPUs (AMD EPYC), summing to 16 s.", "Together these used 3.6 vCPU-minutes."]}}